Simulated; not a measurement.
{"formula": "Ru2Ir", "space_group": "Cm", "property": "plasma frequency and Fermi velocity", "method": {"name": "r²SCAN", "program": "The DFT code and BoltzTraP2 26.3.1", "known_error": "In our tests on 28 metals, its plasma frequencies missed the measured ones by 13% in the median and were mostly too high, most of all in the magnets Fe and FeSn, at 1.7 and 2.6 times the measured."}, "notes": ["BoltzTraP2 interpolated the bands from 1926 irreducible k-points. The sums over the Fermi surface are at 300 K, without spin–orbit coupling. The plasma frequency is Drude's, unscreened. All electrons are taken to have one mean free path λ, which isn't calculated. Correlations that make electrons heavier are left out."], "caution": "The crystal's structure or ground state is in some doubt; see the notes after the results.", "structure": {"cell": {"a": 9.801, "b": 2.713, "c": 6.374, "beta": 103.72}, "sites": [["Ru", "2a", 0, 0, 0], ["Ru", "2a", 0.0556, 0, 0.6124], ["Ru", "2a", 0.3338, 0, 0.6671], ["Ru", "2a", 0.6666, 0, 0.336], ["Ir", "2a", 0.3903, 0, 0.2814], ["Ir", "2a", 0.7211, 0, 0.9427]], "relaxed_in": "r²SCAN", "starting_structure": "a calculated one from the Alexandria database"}, "values": {"plasma_frequency_eV": 7.59, "rms_fermi_velocity_1e5_m_per_s": 6.22, "resistivity_times_mean_free_path_1e-16_ohm_m2": 5.62, "lowest_plasma_frequency_eV": 6.94, "highest_plasma_frequency_eV": 8.04, "resistivity_times_mean_free_path_along_best_axis_1e-16_ohm_m2": 5.05, "resistivity_times_mean_free_path_along_worst_axis_1e-16_ohm_m2": 7.05}, "ground_state": {"method": "r²SCAN", "program": "dft", "energy_above_hull_meV_per_atom": 12, "magnetic_order": "none"}, "notes_on_the_results": {"notes": ["The plasma frequency is 8.04 eV along b, 7.74 at 19° from a and 6.94 at 19° from the normal to the ab plane, with a root mean square of 7.59. On their own k-mesh, these sums have 0.78 states per eV and atom at the Fermi level.", "The resistivity times λ is 5.05 × 10⁻¹⁶ Ω m² at 6° from [10−1], 5.17 along b and 7.05 at 22° from the normal to the ab plane, with a harmonic mean of 5.62.", "The remaining notes are on the crystal's structure and ground state.", "The crystal lies 12 meV per atom above another structure of this formula, one from Alexandria in space group Cmcm."]}, "run_times": {"this_property": ["r²SCAN single point with band energies (6 atoms, 540 k-points, bands at 262 k-points): 49 s on 4 vCPUs (Intel Xeon).", "r²SCAN single point with band energies, 5 runs (6 atoms, 540 k-points): from 17 s (bands at 760 k-points) to 22 s (bands at 963 k-points) on 16 vCPUs (Intel Xeon), summing to 97 s.", "BoltzTraP2, band interpolation and Boltzmann transport, 3 runs (6 atoms, 12 bands): from 13 s (262 irreducible k-points) to 24 s (1,926 irreducible k-points) on 4 vCPUs (Intel Xeon), summing to 51 s.", "Together these used 33 vCPU-minutes."]}}